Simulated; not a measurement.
{"formula": "MgZrIrIn", "space_group": "F-43m", "property": "relaxed structure and formation energy", "method": {"name": "r²SCAN", "program": "dft", "known_error": "On alloys and other crystals with few anions or none in our tests, it missed measured formation enthalpies by 0.05 eV per atom and volumes by 1.5% on average. Its competing phases and elements may have used any of our builds. Put on one zero, their energies agreed within 0.13 meV per atom in nine of ten, but about one magnetic run in fifty ended in another state."}, "notes": ["A learned potential took the relaxation's first steps, and DFT finished it. No distortion of lower symmetry was looked for, except any that an order of spins or orbitals brings, so the crystal may be unstable against one.", "The values with spin–orbit coupling rest on a further run, with no atom moved. All the others leave it out.", "The hull is built from a list of measured and predicted phases of these elements, in the same method. Most of those were relaxed by a learned potential and then loosely by DFT, which in a few left the potential's cell as it was.", "In our tests the cohesive energies of 22 transition metals missed by 0.4 eV per atom on average, and a compound carries its elements' errors in proportion.", "Our list of phases has no other structure of this formula, so none was compared.", "In an intermetallic compound, boride, carbide or silicide of a transition metal, the gap in r²SCAN can be too wide as well as too narrow."], "values": {"formation_energy_eV_per_atom": -0.578, "energy_above_hull_meV_per_atom": 28, "cohesive_energy_eV_per_atom": 4.81, "band_gap_eV": 0.89, "gap_is_direct": false, "least_direct_gap_eV": 1.53, "density_g_per_cm3": 9.78, "volume_Å3_per_atom": 17.94, "magnetic_order": "none", "formation_energy_with_spin_orbit_eV_per_atom": -0.575, "band_gap_with_spin_orbit_eV": 0.87, "least_direct_gap_with_spin_orbit_eV": 1.48, "dimensions_of_bonding": 3, "is_polar": false, "nearest_neighbours_Å": {"Mg–In": 2.86, "Mg–Zr": 2.86, "Zr–Ir": 2.86}, "neighbours": {"Mg": "4 Zr at 2.86 Å, 4 In at 2.86 Å and 6 Ir at 3.30 Å", "Zr": "4 Mg at 2.86 Å, 4 Ir at 2.86 Å and 6 In at 3.30 Å", "Ir": "4 Zr at 2.86 Å, 4 In at 2.86 Å and 6 Mg at 3.30 Å", "In": "4 Mg at 2.86 Å, 4 Ir at 2.86 Å and 6 Zr at 3.30 Å"}, "lowest_mixture_of_other_formulas": [{"formula": "Zr3Ir2In3", "space_group": "P-62m", "share_of_atoms": 0.57, "formation_energy_eV_per_atom": -0.732, "structure_is_from": "OQMD"}, {"formula": "Mg6IrIn2", "space_group": "P-62m", "share_of_atoms": 0.164, "formation_energy_eV_per_atom": -0.241, "structure_is_by_analogy": true}, {"formula": "MgZrIr2", "space_group": "Fm-3m", "share_of_atoms": 0.146, "formation_energy_eV_per_atom": -0.839, "structure_is_from": "the Materials Project"}, {"formula": "Mg44Ir7", "space_group": "F-43m", "share_of_atoms": 0.121, "formation_energy_eV_per_atom": -0.228, "structure_is_from": "the Materials Project"}], "energy_above_that_mixture_meV_per_atom": 28}, "structure": {"cell": {"a": 6.596}, "sites": [["Mg", "4a", 0, 0, 0], ["Zr", "4c", 0.25, 0.25, 0.25], ["Ir", "4b", 0.5, 0.5, 0.5], ["In", "4d", 0.75, 0.75, 0.75]], "relaxed_in": "r²SCAN", "before_relaxation": {"source": "a calculated one from the Open Quantum Materials Database", "space_group": "F-43m", "cell": {"a": 6.635}, "sites": [["Mg", "4a", 0, 0, 0], ["Zr", "4c", 0.25, 0.25, 0.25], ["Ir", "4b", 0.5, 0.5, 0.5], ["In", "4d", 0.75, 0.75, 0.75]]}}, "notes_on_the_results": {"notes": ["The formation energy is relative to hcp Mg, ω-Zr (lower in r²SCAN than its usual form), fcc Ir and tetragonal In.", "No moments survive from a start with parallel spins.", "The band gap is indirect, from L to X. The least direct gap lies at L."]}, "run_times": {"relaxation_and_ground_state": ["The learned potential PET-MAD, first guess at the structure, which DFT may not use (4 atoms): 12 s on 4 vCPUs (AMD EPYC).", "r²SCAN single point, 3 runs (4 atoms): from 5 s (5×5×5 k-mesh, spin-polarised) to 6 s (8×8×8 k-mesh) on 4 vCPUs (AMD EPYC), summing to 16 s.", "r²SCAN relaxation (4 atoms, 5×5×5 k-mesh, 4 steps): 8 s on 4 vCPUs (AMD EPYC).", "r²SCAN single point with band energies, 2 runs (4 atoms, 7×7×7 k-mesh): 6 s (bands at 6 k-points) and 8 s (bands at 72 k-points) on 4 vCPUs (AMD EPYC).", "r²SCAN+SOC single point with band energies (4 atoms, 6×6×6 k-mesh, bands at 9 k-points): 9 s on 4 vCPUs (AMD EPYC).", "Together these used 3.9 vCPU-minutes."]}}